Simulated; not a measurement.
{"formula": "RhMoO4", "space_group": "I4_1md", "property": "electric field gradients and quadrupole couplings", "method": {"name": "r²SCAN+U (U = 2.7 eV on Mo)", "program": "dft", "known_error": "In our tests on 74 crystals, none a known magnet or with a U, 83 quadrupole couplings lay typically 10% from the measured ones, but small ones can be far off, and in four salts with nearly degenerate d orbitals Fe's Mössbauer splittings were mostly 1.6 to 3 times too large."}, "notes": ["The gradients are for atoms at rest. Vzz is the tensor's principal value of largest size. A coupling is the size of eQVzz/h, for the isotope's tabulated quadrupole moment Q (Stone, IAEA, INDC(NDS)-0833, 2021). A site's number counts its element's sites in the structure's order.", "The remaining notes are on the crystal's structure and ground state.", "The gap in r²SCAN+U may be too narrow, but a U on Mo or W can also open a gap in a crystal that is really a metal.", "r²SCAN+U can choose the wrong magnetic order, or give one to a crystal that really has none.", "A U can give moments to a compound with one d electron that really has none, as it does the metal SrVO₃, and VO₂, whose ions really pair."], "caution": "Some of these results are doubtful; see the notes after them.", "values": {"sites": {"Rh": {"Vzz_1e21_V_per_m2": -2.0, "asymmetry": 0.34}, "Mo": {"Vzz_1e21_V_per_m2": -7.68, "asymmetry": 0.13, "isotope": "95Mo", "quadrupole_coupling_size_MHz": 4.09, "highest_NQR_line_MHz": 1.22}, "O1": {"Vzz_1e21_V_per_m2": -6.31, "asymmetry": 0.91, "Vzz_axis": "at right angles to c", "isotope": "17O", "quadrupole_coupling_size_MHz": 3.91, "highest_NQR_line_MHz": 1.05}, "O2": {"Vzz_1e21_V_per_m2": 4.43, "asymmetry": 0.93, "Vzz_axis": "towards a neighbouring Rh", "isotope": "17O", "quadrupole_coupling_size_MHz": 2.75, "highest_NQR_line_MHz": 0.734}}}, "structure": {"cell": {"a": 6.477, "c": 6.234}, "sites": [["Rh", "4a", 0, 0, 0], ["Mo", "4a", 0, 0, 0.4927], ["O", "8b", 0, 0.1921, 0.2537], ["O", "8b", 0, 0.1999, 0.7506]], "relaxed_in": "r²SCAN+U (U = 2.7 eV on Mo)", "starting_structure": "a calculated one from the Alexandria database"}, "ground_state": {"method": "r²SCAN+U", "program": "dft", "energy_above_hull_meV_per_atom": 0, "magnetic_order": "antiferromagnetic"}, "notes_on_the_results": {"notes": ["By Löwdin's projections, O1's p orbital along the axis of Vzz holds 1.71 electrons, and the two across it 1.58 each on average; O2's p orbital along the axis of Vzz holds 1.58 electrons, and the two across it 1.67 each on average. These counts move charge from anions to cations, so they compare only between sites with like neighbours, and to about 0.03 electron. In our tests an imbalance of under 0.2 electron followed the gradient poorly.", "The gradients are those of the magnetic state, whose order, uneven filling of the orbitals or slight distortion can give a site a gradient or an asymmetry that the structure's symmetry forbids. Where it makes a site's atoms differ, the largest is given. Vzz runs from −2.00 to −1.85 at Rh. An NQR line leaves out the hyperfine field of that order, which would split it.", "Where the asymmetry is near 1, Vzz's sign and axis say little.", "The remaining notes are on the crystal's structure and ground state.", "The electrons with a U may settle in several states, and this is the lowest that a search found in this cell."]}, "run_times": {"this_property": ["r²SCAN+U single point with electric field gradients (24 atoms, 384 k-points, spin-polarised): 3.8 min on 16 vCPUs (Intel Xeon).", "r²SCAN+U single point (24 atoms, 384 k-points, spin-polarised): 2.1 min on 16 vCPUs (AMD EPYC).", "Together these used 95 vCPU-minutes."]}}